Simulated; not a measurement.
{"formula": "InRhF6", "space_group": "C2/m", "property": "one free layer's structure and bands, and the energy to peel it off the crystal", "method": {"name": "r²SCAN+rVV10, with HSE06 for the gap that is marked so", "program": "dft", "known_error": "In our tests its exfoliation energies lay within the wide scatter of measurements for three crystals and 35% under the one measurement for a fourth, the gaps of 11 monolayers were on average a fifth narrower than tunnelling spectra give on a substrate (which itself narrows them), and the ionisation energies of three dichalcogenides were within 0.15 eV of the usual values on a substrate, so that with the narrow gaps their affinities came out 0.4 to 0.6 eV too large, while wide-gap BN's ionisation energy was 1.5 eV too small. Those tests were all without HSE06."}, "notes": ["Here k is in the reciprocal vectors of the layer's cell.", "The layer's values leave out spin–orbit coupling.", "The shortest contact between the crystal's layers is F–F.", "The layer was relaxed with about 14 Å of vacuum between its images, keeping its symmetry, and wasn't tested for distortions or unstable vibrations. Its cell is converged to about 0.3% by its stress, with any steps made between relaxations in fixed cells.", "The space group and the ground state are the bulk crystal's, as are the sizes of the errors in the later notes, though their warnings about the method hold for the layer too.", "The remaining notes are on the crystal's structure and ground state.", "In our tests on compounds of Rh, Ir, Pd, Pt or Au with oxygen or a halogen, the gap in r²SCAN+rVV10 was typically 30 to 50% narrower than HSE06's, which may itself be too wide."], "caution": "Some of these results are doubtful; see the notes after them.", "values": {"exfoliation_energy_meV_per_Å2": 21.0, "exfoliation_energy_meV_per_atom": 67, "layer_band_gap_eV": 2.18, "layer_gap_is_direct": null, "layer_least_direct_gap_eV": 2.24, "layer_least_direct_gap_at": "k = (0.5, −0.5)", "layer_band_gap_hse06_eV": 4.0, "layer_ionisation_energy_eV": 7.6, "layer_electron_affinity_eV": 5.43, "layer_magnetic_order": "none", "layer_thickness_between_outermost_nuclei_Å": 2.57, "layer_strain_when_freed_percent": {"least": -0.9, "greatest": 0.9}, "layer_spacing_in_the_crystal_Å": 4.04, "shortest_contact_between_layers_Å": 2.77}, "structure": {"free_layer": {"layer_group_in_its_standard_setting": "cmmm", "cell": {"a": 5.131, "b": 5.131, "gamma": 103.9}, "columns": ["element", "x", "y", "height_Å"], "atoms": [["In", 0.0, 0.0, 0.0], ["Rh", 0.5, 0.5, 0.0], ["F", 0.2611, 0.2611, -1.285], ["F", 0.7389, 0.7389, -1.285], ["F", 0.2559, 0.7441, 0.0], ["F", 0.7441, 0.2559, 0.0], ["F", 0.2611, 0.2611, 1.285], ["F", 0.7389, 0.7389, 1.285]], "relaxed_in": "r²SCAN+rVV10"}, "bulk_crystal": {"cell": {"a": 5.138, "b": 8.075, "c": 5.105, "beta": 102.98}, "sites": [["In", "2a", 0, 0, 0], ["Rh", "2d", 0, 0.5, 0.5], ["F", "4i", 0.2292, 0, 0.718], ["F", "8j", 0.2223, 0.3422, 0.7536]], "relaxed_in": "r²SCAN+rVV10", "starting_structure": "a calculated one from the Alexandria database"}}, "ground_state": {"method": "r²SCAN+rVV10", "program": "dft", "energy_above_hull_meV_per_atom": 79, "magnetic_order": "none"}, "notes_on_the_results": {"notes": ["The layer's gap comes out indirect, with its valence top at Γ and its conduction bottom at k = (0.5, −0.5), but by under 0.1 eV, too little for the method to settle.", "In HSE06, by the DFT code, at the same positions and without spin–orbit coupling, the layer's gap is 4.00 eV, direct or nearly so. The crystal's gap in HSE06 is 4.01 eV."]}, "run_times": {"this_property": ["r²SCAN+rVV10 single point, 10 runs (8 atoms): from 9 s (25 k-points, cell with vacuum) to 11 s (175 k-points) on 4 vCPUs (AMD EPYC), summing to 1.8 min.", "r²SCAN+rVV10 relaxation in a fixed cell, 5 runs (8 atoms, 25 k-points, cell with vacuum): from 5 s (3 steps) to 11 s (7 steps) on 16 vCPUs (AMD EPYC), summing to 39 s.", "r²SCAN+rVV10 single point with band energies, 2 runs (8 atoms, 25 k-points, cell with vacuum): 12 s (bands at 12 k-points) and 17 s (bands at 35 k-points) on 4 vCPUs (AMD EPYC).", "HSE06 single point with band energies, 2 runs (8 atoms): 11 s (30 k-points, bands at 1 k-point) and 13 s (100 k-points, bands at 5 k-points) on 16 vCPUs (AMD EPYC).", "Together these used 26 vCPU-minutes."]}}